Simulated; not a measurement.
{"formula": "Fe4CoAl", "space_group": "P4/mmm", "property": "magnetic ground state among collinear orders", "method": {"name": "r²SCAN", "program": "dft", "known_error": "On metals of V to Ni other than oxides and halides in our tests, it told rightly whether a magnet has a net moment or is an antiferromagnet in 82 of 96, made strong magnets' net moments 14% too large on average, and gave moments to 13 of 22 that have no magnetic order. Its competing phases and elements may have used one too. Put on one zero, their energies agreed within 0.13 meV per atom in nine of ten, but about one magnetic run in fifty ended in another state."}, "notes": ["The moments are spins alone, and a site's is that within a sphere whose radius is about 0.4 of its atom's shortest bond.", "A label such as Fe1 counts that element's sites, in the structure's order.", "Moments that are too large can reverse the polarisation's sign, as they do in iron.", "r²SCAN puts the magnetic metals Cr, Fe and Co too low in energy beside many of their compounds, so one that has been made can seem unstable, most of all where that element is among its competing phases.", "In our tests r²SCAN made most magnetic metals' net moments too large, a few by over half. A weak moment can be several times too large, and even a large one may not be real."], "caution": "Some of these results are doubtful; see the notes after them.", "structure": {"cell": {"a": 2.947, "c": 8.205}, "sites": [["Fe", "2g", 0, 0, 0.329], ["Fe", "2h", 0.5, 0.5, 0.1655], ["Co", "1a", 0, 0, 0], ["Al", "1d", 0.5, 0.5, 0.5]], "relaxed_in": "r²SCAN", "starting_structure": "a calculated one from the Alexandria database"}, "values": {"magnetic_order": "ferromagnetic", "kind_of_order_is_decided_in_this_method": true, "net_moment_μB_per_formula_unit": 12.05, "magnetisation_T": 1.97, "site_moments_μB": {"Fe1": 2.52, "Fe2": 2.91, "Co": 1.95, "Al": -0.11}, "spin_polarisation_at_fermi_level_percent": -47, "list_of_orders": [{"order": "parallel spins", "energy_meV_per_magnetic_atom": 0}, {"order": "spins opposed in none of the Fe1–Fe2 pairs at 2.48 Å, none of the Co–Fe2 pairs at 2.49 Å, none of the Co–Fe1 pairs at 2.70 Å and all of the Fe1–Fe1 pairs at 2.81 Å", "energy_meV_per_magnetic_atom": 17.0}, {"order": "spins opposed in 1/4 of the Fe1–Fe2 pairs at 2.48 Å, 1/4 of the Co–Fe2 pairs at 2.49 Å, none of the Co–Fe1 pairs at 2.70 Å and none of the Fe1–Fe1 pairs at 2.81 Å", "energy_meV_per_magnetic_atom": 179}, {"order": "spins opposed in all of the Fe1–Fe2 pairs at 2.48 Å, none of the Co–Fe2 pairs at 2.49 Å, all of the Co–Fe1 pairs at 2.70 Å and none of the Fe1–Fe1 pairs at 2.81 Å", "energy_meV_per_magnetic_atom": 349}]}, "ground_state": {"method": "r²SCAN", "program": "dft", "energy_above_hull_meV_per_atom": 74}, "notes_on_the_results": {"notes": ["By their coarse meshes of k-points, the list's energies can be several meV off.", "The polarisation is averaged over about 0.1 eV, and is negative since it favours the minority spin.", "This is the lowest state found from 28 collinear starts. The list's distances and energies, per Fe or Co atom, are from rougher runs with fewer k-points, on the structure relaxed from parallel spins. With the two compared states relaxed and with the full k-points, the best other state lies 5.0 meV per Fe or Co atom higher. The list leaves out further states, from +180 up."]}}